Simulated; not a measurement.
{"formula": "Sc8FeCo2", "space_group": "C2/m", "property": "orbital make-up of the electronic states", "method": {"name": "r²SCAN, with Löwdin's projections of the states", "program": "our DFT code", "known_error": "In our tests on 61 crystals, our DFT code and VASP agreed within 0.05 eV on a centre and 1 point on a share nine times in ten, but another choice of orbitals often changes a share by 10 to 60% of itself, and typically moves a centre by 0.1 eV, or by 0.3 for an early metal's d and 0.7 for a metal's p."}, "notes": ["Our DFT code projects the states on free atoms' orbitals, made orthogonal by Löwdin's method, and our own script averages over energy, so counts and shares are approximate.", "A shell's centre is the mean energy of the middle 80% of its filled states, over all its element's atoms, and its marks are the means around their 10% and 90% points. Its count includes its share of the bonds, so a formally empty shell has one too.", "Energies are from the Fermi level, and states are counted down to −12 eV, or −17 for Sc 3d. A shell may have gaps between its marks, so its centre is a mean and needn't be a level. Weight in a distant band can pull a mark far out, and the centre too.", "Densities of states are of both spins, and are converged to about 5%, except beside narrow peaks and in dips. Those at the Fermi level are averaged over about 0.1 eV, so beside a steep edge they take in its tail.", "The rest of the states lies in shells that aren't named, such as most elements' outer s, or in no orbital, as between the atoms. Most metals' empty p shells aren't projected on, so their neighbours' counts and shares take in part of that weight.", "The d shell of Sc is wide enough to take in part of the neighbours' states, so its weight in the filled states and at the Fermi level can be too high.", "The remaining notes are on the crystal's structure and ground state.", "r²SCAN puts the magnetic metals Cr, Fe and Co too low in energy beside many of their compounds, so one that has been made can seem unstable, most of all where that element is among its competing phases.", "r²SCAN can give a metal moments that are too large, or that the real one lacks, and can choose the wrong order."], "caution": "The crystal's structure or ground state is in some doubt; see the notes after the results.", "values": {"filled_shells": {"Sc 3d": {"electrons_per_atom": 1.9, "centre_eV": -1.28, "lower_mark_eV": -2.6, "upper_mark_eV": -0.2}, "Fe 3d": {"electrons_per_atom": 7.0, "centre_eV": -1.3, "lower_mark_eV": -2.1, "upper_mark_eV": -0.5}, "Co 3d": {"electrons_per_atom": 8.0, "centre_eV": -1.54, "lower_mark_eV": -2.2, "upper_mark_eV": -0.8}}, "states_at_the_fermi_level_per_eV_per_atom": 1.09, "mean_states_per_eV_per_atom_in_ranges_from_the_fermi_level": {"−1.5 to 0 eV": 1.44, "−0.3 to 0 eV": 1.06, "0 to 0.3 eV": 0.97, "0 to 1.5 eV": 1.03}, "shares_at_the_fermi_level_percent": {"Sc 3d": 63, "Co 3d": 13, "Fe 3d": 4, "the rest": 21}, "states_at_the_fermi_level_per_eV_per_atom_of_its_element": {"Sc 3d": 0.95, "Fe 3d": 0.44, "Co 3d": 0.75}}, "structure": {"cell": {"a": 15.571, "b": 4.626, "c": 6.214, "beta": 108.88}, "sites": [["Sc", "4i", 0.0971, 0, 0.4511], ["Sc", "4i", 0.1699, 0, 0.9691], ["Sc", "4i", 0.3025, 0, 0.6898], ["Sc", "4i", 0.4679, 0, 0.2052], ["Fe", "2a", 0, 0, 0], ["Co", "4i", 0.3191, 0, 0.3132]], "relaxed_in": "r²SCAN", "starting_structure": "a calculated one from the Alexandria database"}, "ground_state": {"method": "r²SCAN", "program": "our DFT code", "energy_above_hull_meV_per_atom": 88, "magnetic_order": "antiferromagnetic", "kind_of_order_is_decided_in_this_method": false}, "notes_on_the_results": {"notes": ["Within 1.5 eV of the Fermi level the density of states, per eV and atom and averaged over about 0.1 eV, is highest (2.34) at −1.40 eV. It stays above half of that from −2.33 to −0.53 eV, which reaches beyond those 1.5 eV. Within 1.5 eV of the Fermi level it is lowest (0.50) at +0.40 eV.", "The remaining notes are on the crystal's structure and ground state.", "The magnetic order is undecided, since the lowest states are too close to rank with confidence."]}, "run_times": {"this_property": ["Our DFT code, r²SCAN single point with density of states (22 atoms, 192 k-points, 1,350-point k-mesh for the density of states, spin-polarised): 4.0 min on 16 vCPUs (AMD EPYC)."]}}